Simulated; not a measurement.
{"formula": "C12H9I2N3Pb", "space_group": "Cc", "property": "surface energy and band edges", "of": {"face": "(1 1 -1)", "terminations": ["H, with H2I at 0.35 Å beneath it as cut", "H, with H at 0.30 Å and HI at 0.47 Å beneath it as cut"]}, "method": {"name": "r²SCAN+rVV10 on a slab", "program": "dft"}, "notes": ["The cut breaks 2.0 Pb–I (3.19 to 3.26 Å) bonds per nm², besides 2.0 H–I (2.78 to 2.98 Å) contacts, for the two new faces together.", "The slab's two sides differ, so its energy and stress are their means, and any pair of numbers is in the order of the terminations.", "The slab is bare and stoichiometric. A learned potential (PET-OMat) chose its cut.", "The values leave out spin–orbit coupling."], "caution": "Some of these results are doubtful; see the notes after them.", "structure": {"cell": {"a": 9.89, "b": 19.403, "c": 8.159, "beta": 115.74}, "sites": [["Pb", "4a", 0.0049, 0.0427, 0.0054], ["C", "4a", 0.0188, 0.3407, 0.0823], ["C", "4a", 0.0345, 0.7869, 0.5939], ["C", "4a", 0.057, 0.277, 0.1857], ["C", "4a", 0.1179, 0.2752, 0.3765], ["C", "4a", 0.1369, 0.1529, 0.3661], ["C", "4a", 0.1574, 0.2132, 0.4671], ["C", "4a", 0.339, 0.2935, 0.0269], ["C", "4a", 0.365, 0.353, 0.1338], ["C", "4a", 0.3749, 0.2303, 0.1101], ["C", "4a", 0.4371, 0.2258, 0.302], ["C", "4a", 0.4656, 0.289, 0.3989], ["C", "4a", 0.4669, 0.1624, 0.3953], ["N", "4a", 0.0326, 0.4014, 0.1683], ["N", "4a", 0.0765, 0.1529, 0.1861], ["N", "4a", 0.4277, 0.3506, 0.3138], ["H", "4a", 0.0097, 0.4456, 0.0964], ["H", "4a", 0.0824, 0.4064, 0.3048], ["H", "4a", 0.1355, 0.3224, 0.4546], ["H", "4a", 0.171, 0.1033, 0.4335], ["H", "4a", 0.2046, 0.2101, 0.6141], ["H", "4a", 0.2898, 0.2991, 0.8803], ["H", "4a", 0.3328, 0.4034, 0.0711], ["H", "4a", 0.3541, 0.1831, 0.0313], ["H", "4a", 0.4425, 0.115, 0.3171], ["I", "4a", 0.2585, 0.0444, 0.862], ["I", "4a", 0.2531, 0.4469, 0.6624]], "relaxed_in": "r²SCAN+rVV10", "starting_structure": "a measured one from the Crystallography Open Database", "slab": {"atoms": 162, "thickness_A": 21.0, "surface_cell": {"a": 9.71, "b": 10.89, "gamma": 107.3}}}, "values": {"mean_surface_energy_J_per_m2": null, "ionisation_energy_eV": null, "electron_affinity_eV": null}, "ground_state": {"method": "r²SCAN+rVV10", "program": "dft", "energy_above_hull_meV_per_atom": 147, "magnetic_order": "none"}, "notes_on_the_results": {"notes": ["As cut, the slab has an electric field inside, from a polar cut or from charge that passes between its sides, and it wasn't relaxed. Another termination of this face needn't have one. Such a field tilts a slab's levels, and makes its energy depend on its thickness. So its figures are unreliable, and none is given as a value.", "The remaining notes are on the crystal's structure and ground state.", "Spin–orbit coupling narrows the gap in r²SCAN+rVV10 little, if at all. In our tests on such compounds of Pb, Bi or Po, that gap was typically 20 to 30% narrower than HSE06's, which may itself be too wide."], "on_the_method": {"known_error": "None applies, since it gives no value."}}, "run_times": {"this_property": ["The learned potential PET-OMat, first guess at the structure, which DFT may not use (54 atoms): 23 s on 4 vCPUs (Intel Xeon).", "The learned potential PET-OMat, screening and relaxations of candidate slabs, 8 runs: from 7 s (at most 128 atoms) to 20 min (at most 200 atoms, 7 faces) on 16 vCPUs, summing to 49 min.", "r²SCAN+rVV10 single point, 20 runs: from 8 s (54 atoms, 20 k-points) to 13 min (270 atoms, 21 k-points, cell with vacuum) on 16 vCPUs, summing to 49 min.", "r²SCAN+rVV10 relaxation in a fixed cell, 5 runs (4 k-points, cell with vacuum): from 49 s (108 atoms, 15 steps) to 10 min (270 atoms, 10 steps) on 16 vCPUs, summing to 30 min.", "r²SCAN+rVV10 single point with band energies, 3 runs: from 22 s (54 atoms, 20 k-points, bands at 1 k-point) to 9.1 min (270 atoms, 4 k-points, bands at 14 k-points, cell with vacuum) on 16 vCPUs (Intel Xeon), summing to 15 min.", "HSE06 single point with band energies (54 atoms, 20 k-points, bands at 2 k-points): 2.0 min on 32 vCPUs (Intel Xeon).", "HSE06 single point (162 atoms, 1 k-point, cell with vacuum): 2.0 min on 16 vCPUs (Intel Xeon).", "Together these used 39 vCPU-hours.", "These runs were for 8 cuts of its faces together."]}}